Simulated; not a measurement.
{"formula": "CaAgSbTe3", "space_group": "P2_1/m", "property": "point defect", "of": {"defect": "Te vacancy", "site": ["Te", "2e", 0.7372, 0.25, 0.9901]}, "method": {"name": "DD-RSH-CAM supercell at one k-point, with the atoms held where r²SCAN+rVV10 left them after a search in PBEsol, and corrected for its size", "program": "VASP 6.6.1, with our DFT code for the band gap and the permittivities, and pydefect 0.10.1 for the correction", "known_error": "Seven anion vacancies' levels were 0.2 eV from measured ones on average."}, "notes": ["The remaining notes are on the crystal's structure and ground state.", "r²SCAN+rVV10 puts Cu's and Ag's filled d levels too high, so such a compound's gap is typically 0.6 to 1.1 eV too narrow, and can close.", "With spin–orbit coupling a gap in r²SCAN+rVV10 is usually too narrow, so it needn't be nearer the real one than the gap without."], "caution": "Some of these results are doubtful; see the notes after them.", "values": {"host_band_gap_eV": 1.23, "stable_charges": [2, 0], "further_charges_may_be_stable": true, "transition_levels": [{"charges": "+2/0", "above_valence_band_eV": 0.48, "below_conduction_band_eV": 0.75}]}, "structure": {"cell": {"a": 8.771, "b": 4.334, "c": 9.632, "beta": 102}, "sites": [["Ag", "2e", 0.0758, 0.25, 0.0797], ["Ca", "2e", 0.1802, 0.25, 0.7575], ["Sb", "2e", 0.6698, 0.25, 0.6532], ["Te", "2e", 0.0972, 0.25, 0.3831], ["Te", "2e", 0.5792, 0.25, 0.3379], ["Te", "2e", 0.7372, 0.25, 0.9901]], "relaxed_in": "r²SCAN+rVV10", "starting_structure": "a calculated one from the Alexandria database"}, "ground_state": {"method": "r²SCAN+rVV10", "program": "our DFT code", "energy_above_hull_meV_per_atom": 73, "magnetic_order": "none"}, "notes_on_the_results": {"notes": ["Charges from +2 to 0 were calculated, in a supercell of 48 atoms whose images lie 11.6 Å apart. There, at one mean-value k-point, away from Γ, VASP relaxed eight defect structures with PBEsol, and then, with r²SCAN+rVV10, the best at each charge that the defect held. A relaxation stops, often at its first step in the second functional, once it is predicted to gain under 4 meV more in the first or 8 meV in the second, and that gain is counted. One that runs out of steps may have up to 50 meV left. The size correction (after Kumagai and Oba) uses a static permittivity of 28 to 100 by axis. Of three sites it is on the one that is lowest at a charge of +2, by 0.02 and 0.26 eV in PBEsol. Its other charges were started only there, and on another site its levels may differ.", "VASP then ran DD-RSH-CAM on three of the defect's structures and on the perfect cell, with the atoms held. Those are the states that were stable in r²SCAN or might become so, and the hybrid hasn't tested any other charge. The valence-band top is the perfect cell's highest level, moved by r²SCAN's step from its k-point to the true top, and the gap of 1.2 eV is DD-RSH-CAM's by our DFT code. These values leave out spin–orbit coupling, which narrows the ground state's gap by 0.22 eV. DD-RSH-CAM's share of exact exchange falls from 100% at short range to 7% at long range, which is the inverse of the crystal's electronic permittivity, and is half way between at 0.4 Å.", "As the Fermi level rises through the gap, the defect's charge seems to go from +2 to 0. (+2/0) lies 0.48 eV above the valence-band top and 0.75 eV below the conduction-band bottom. It takes more than one electron at once (negative U), and there the charge +1 lies 0.21 eV higher. No negative state was found to be stable in the gap.", "Counting from the valence-band top, the study from r²SCAN+rVV10's energies, in HSE06's gap of 1.2 eV, has (+2/0) at 0.37 eV. That puts (+2/0) 0.85 eV below HSE06's conduction-band bottom.", "At a charge of +2, its 3 nearest Ag (at first 2.88 to 2.92 Å away) move about 0.3 Å outwards, its nearest Sb (at first 3.18 Å away) moves about 0.05 Å outwards, and its 2 nearest Ca (at first 3.22 Å away) move about 0.3 Å outwards. At a charge of 0, its 3 nearest Ag (at first 2.88 to 2.92 Å away) move by up to 0.1 Å outwards and 0.2 Å inwards, its nearest Sb (at first 3.18 Å away) moves about 0.75 Å inwards, and its 2 nearest Ca (at first 3.22 Å away) move about 0.25 Å outwards.", "No run was made at a negative charge, since the search stops where PBEsol shows no level of the defect's own for more electrons, so such a state isn't ruled out.", "The study in r²SCAN has these doubts, which the hybrid hasn't tested. A separate search, for the crystal's doping limits, found this defect lower, with a formation energy at the valence-band top of 2.63 eV at a charge of −1, 2.44 eV at −2 and 2.85 eV at −3, though perhaps on another site. So a stable charge or a level may be missing or wrong here."]}, "run_times": {"this_property": ["Our DFT code, r²SCAN DFPT permittivity and Born charges with their ground state (12 atoms, 72 k-points, 216-point k-mesh for the density and further k-points of its own for the field's response): 3.5 min on 16 vCPUs (AMD EPYC).", "Our DFT code, RPA@r²SCAN dielectric matrix at one q-point with its ground state (12 atoms, 2 k-points, 1,494 empty bands, 150 eV screening cutoff): 27 s on 16 vCPUs (AMD EPYC).", "Our DFT code, DD-RSH-CAM single point, 2 runs (12 atoms, 48 k-points): 3.8 to 4.2 min each on 16 vCPUs (Intel Xeon).", "Our DFT code, DD-RSH-CAM's screened stand-in single point with band energies (12 atoms, 48 k-points, bands at 4 k-points): 2.8 min on 16 vCPUs (AMD EPYC).", "Our DFT code, r²SCAN single point, 2 runs (12 atoms): 12 s (30 k-points) and 23 s (120 k-points) on 4 vCPUs (AMD EPYC).", "Our DFT code, r²SCAN single point with band energies (12 atoms, 72 k-points, bands at 92 k-points): 21 s on 16 vCPUs (AMD EPYC).", "Our DFT code, r²SCAN single point with band energies, 3 runs (12 atoms): from 26 s (72 k-points, bands at 21 k-points) to 33 s (70 k-points, bands at 4 k-points) on 4 vCPUs, summing to 88 s.", "Our DFT code, HSE06 single point with band energies (12 atoms, 48 k-points, bands at 4 k-points): 3.1 min on 16 vCPUs (AMD EPYC).", "Our DFT code, HSE06 single point (12 atoms, 48 k-points): 1.9 min on 16 vCPUs (AMD EPYC).", "Our DFT code, r²SCAN DFPT Γ-point phonons, permittivity and Born charges with their ground state (12 atoms, 72 k-points, 216-point k-mesh for the density and further k-points of its own for the field's response): 8.4 min on 16 vCPUs (Intel Xeon).", "pydefect, finite-size charge corrections, 10 runs: 2 to 4 s each on 4 vCPUs, summing to 31 s.", "Its runs, timed or not, include those on the perfect crystal, and the semilocal search for the defect's structures."]}}